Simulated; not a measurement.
{"formula": "Bi6SeO12", "space_group": "R-3", "property": "point defect", "of": {"defect": "interstitial Li"}, "method": {"name": "HSE06 supercell at one k-point, with the atoms held where r²SCAN left them after a search in PBEsol, and corrected for its size", "program": "VASP 6.6.1, with our DFT code for the band gap and the permittivities, and pydefect 0.10.1 for the correction", "known_error": "This sort of defect wasn't checked systematically, but donors' levels deeper than 0.1 eV were 0.3 eV from measured ones on average, and anion vacancies' 0.5 eV."}, "notes": ["Charges from +1 to −1 were calculated, in a supercell of 76 atoms whose images lie 10.4 Å apart. There, at one mean-value k-point, away from Γ, VASP relaxed seven defect structures with PBEsol, and then, with r²SCAN, the best at each charge that the defect held. A relaxation stops, often at its first step in the second functional, once it is predicted to gain under 4 meV more in the first or 8 meV in the second, and that gain is counted. One that runs out of steps may have up to 50 meV left. The size correction (after Kumagai and Oba) uses a static permittivity of 25 to 46 by axis.", "Only its likeliest places were calculated, so a lower one may have been missed. Only the nearest neighbours are listed, so longer bonds may be left out.", "In such a compound of Bi, HSE06's gap may be too wide as well as too narrow, and the levels' depths err with it.", "The remaining notes are on the crystal's structure and ground state.", "With spin–orbit coupling a gap in r²SCAN is usually too narrow, so it needn't be nearer the real one than the gap without."], "caution": "Some of these results are doubtful; see the notes after them.", "structure": {"cell": {"a": 10.412, "c": 9.186}, "sites": [["Bi", "18f", 0.0471, 0.2372, 0.6597], ["Se", "3a", 0, 0, 0], ["O", "18f", 0.0363, 0.161, 0.8894], ["O", "18f", 0.0399, 0.203, 0.3922]], "relaxed_in": "r²SCAN", "starting_structure": "a calculated one from the Alexandria database"}, "values": {"host_band_gap_eV": 3.03, "stable_charges": [1], "further_charges_may_be_stable": true, "transition_levels": []}, "ground_state": {"method": "r²SCAN", "program": "our DFT code", "energy_above_hull_meV_per_atom": 103, "magnetic_order": "none"}, "notes_on_the_results": {"notes": ["VASP then ran HSE06 on two of the defect's structures and on the perfect cell, with the atoms held. Those are the states that were stable in r²SCAN or might become so, and the hybrid hasn't tested any other charge. The valence-band top is the perfect cell's highest level, moved by r²SCAN's step from its k-point to the true top, and the gap of 3.0 eV is HSE06's by our DFT code. These values leave out spin–orbit coupling, which narrows the ground state's gap by 0.13 eV.", "The study in r²SCAN has these doubts. A charge more negative than 0 would be unusual for this defect, and isn't counted. Whether a charge more negative than +1 is stable isn't known, since that turns on an energy that this method can't give. The hybrid ran only on its structures, so a level beside a charge of −1 isn't settled here either.", "As the Fermi level rises through the gap, the defect's charge seems to go from +1 to −1. (+1/−1) isn't settled: at a charge of 0, the search for a trapped hole found only one that has at most a quarter of its orbital on any one atom, and whose depth this method can't give. Such a carrier can still be a small polaron that one atom shares with its neighbours. By r²SCAN or r²SCAN+rVV10, with the self-interaction taken out, most that we examined had over two thirds of their orbital on seven atoms. Whatever that state's energy, the charges +1 and −1 cross 1.35 eV above the valence-band top and 1.68 eV below the conduction-band bottom, so the acceptor level is at least that deep. The charge of +1 may not be stable at all, since the state at a charge of 0 may lie lower.", "Counting from the valence-band top, the study from r²SCAN's energies, in the same gap, has (+1/−1) unsettled at 1.30 eV. Not all of that study's levels are settled.", "At a charge of +1, it has 6 O at 2.07 to 2.10 Å. At a charge of −1, it has 3 O at 1.90 Å, and 3 O atoms have moved 0.7 Å off their sites.", "At a charge of −1 the defect has more electrons than its kind usually holds. The extra electrons may be trapped on the host's atoms beside it, and no run shows whether they would be lower if trapped far away.", "The remaining notes are on the crystal's structure and ground state.", "Without spin–orbit coupling, a wide gap in r²SCAN of an oxide of Bi is typically within about 10% of the measured edge of absorption."]}, "run_times": {"this_property": ["Our DFT code, r²SCAN single point, 2 runs (19 atoms): 24 s (54 k-points) and 31 s (144 k-points) on 4 vCPUs.", "Our DFT code, HSE06 single point with band energies (19 atoms, 54 k-points, bands at 2 k-points): 99 s on 16 vCPUs (AMD EPYC).", "Our DFT code, r²SCAN single point with band energies (19 atoms, 80 k-points, bands at 4 k-points): 16 s on 4 vCPUs (Intel Xeon 6975P-C).", "Our DFT code, r²SCAN DFPT Γ-point phonons, permittivity and Born charges with their ground state (19 atoms, 4×4×4 k-mesh, further k-points of its own for the field's response): 3.6 min on 4 vCPUs (Intel Xeon 6975P-C).", "pydefect, finite-size charge corrections, 13 runs: 2 to 5 s each on 4 vCPUs, summing to 38 s.", "Its runs, timed or not, include those on the perfect crystal, and the semilocal search for the defect's structures."]}}